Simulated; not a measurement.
{"film": "amorphous In–Ga–Zn oxide (In:Ga:Zn = 4:2:3)", "defect": "an oxygen vacancy", "series": "Oxygen vacancies in amorphous In–Ga–Zn oxide (In:Ga:Zn = 4:2:3), from site to site", "method": "Plane-wave PAW DFT in our DFT code, at the one k-point (¼, ¼, ¼) and at the film's own fixed lattice. r²SCAN found the structures, with the middle of a smooth cutoff at 330 eV in the searches and then at 540 eV. HSE06, DD-PBE0 and HISS are single points at those structures, at 510 eV. DD-PBE0 has 1/ε∞ = 0.267 of exact exchange, by the film's calculated ε∞, and HISS is a double range-separated hybrid. An even number of electrons was relaxed without spin, and then tested for a lower magnetic state in r²SCAN, but in the hybrids only at saddles with a narrow gap. \"HSE06, relaxed\" is no single point, but has each structure converged again in HSE06. At each charge DFT relaxed starting structures about the site, and for a full shell that stayed there a learned potential proposed more. The lowest form at the site was taken, which needn't be the lowest in the cell. Where hops were searched, it then settled, step by step, into any lower minimum that it reaches with its electrons kept, either over less than 0.2 eV or, if that minimum is no hop away, by a way no higher than its lowest hop. Values are for the settled form unless they say otherwise. A vacancy lies at that O site of the perfect film which is left over when all O are matched to those by the least movement, so it can move while trapped electrons stay on some of the same metals. An ionised one often settles at another site, and its main level then includes that move. Annealing, which wasn't done, would let an ionised one find lower sites and the glass close up further about it, and so raise its levels. A formation energy has the Fermi level at the conduction edge, counts O from ½O₂ and H from ½H₂ at rest, and has Kumagai and Oba's correction for a charge's images. A level (q/q′) is the Fermi level at which those charges tie. Levels are counted from the same method's conduction edge in the perfect cell, with its atoms at rest, so a negative one is in the gap and a positive one in the band. That edge is at Γ, from a 2×2×2 mesh. Electrons that spread over more than a quarter of the atoms are the band's, and give no value. Atoms' shares and charges, lengths and harmonic wavenumbers are r²SCAN's. A free energy adds the ideal gas and three modes for each atom that comes or goes, and no other change in the film's vibrations or edges. To see whether the glass itself had relaxed, each full shell's form was undone, with any missing O put back in the best of up to 25 holes. A form one hop away wasn't, and may include such a gain. It's the end of one of the lowest few hops, and others may end lower. In, Ga and Zn count as bonded to O within 2.65, 2.35 and 2.5 Å, and to H within 2.45, 2.2 and 2.25. A bond to O is broken or made if it passes that by 0.15 Å on both sides. Coordinates are in Å from the O, the vacant site, the H or the middle of two H.", "film's_making": "The film is modelled by 6 cubic, periodic and stoichiometric cells of 168 atoms, with no surface and no hydrogen of their own. A learned potential cooled each from a melt, at 10 K/ps from 1,900 to 700 K, at no pressure. 2 more of this film's cells were dropped for beginning to crystallise. r²SCAN relaxed the cells to zero pressure, though a cube keeps a shear stress of about 1 GPa, and aged them: it put a vacancy (neutral, and +2) or a proton at each O, or a hydride beside each metal atom, relaxed, undid that and relaxed again, and kept any form that was over 0.04 eV lower with no O–O or metal–metal bond. A wider search can still find lower ones. A sputtered or ALD film isn't made so, and its structure may differ.", "known_errors": "At 34 sites r²SCAN's search was repeated with twice the effort and another seed. Of their 60 forms, 49 kept their energy within 0.05 eV. Seven came out lower, by up to 0.4 eV (about 30% of r²SCAN's gap), and four higher, by up to 0.75. Forms in five compositions were relaxed again in cells eight times as large, in r²SCAN at the lower cutoff and with no new search. Some bare vacancies then gave their electrons to the band, and fell by 0.4 to 1.5 eV (30% of r²SCAN's gap or more), so the small cell can hold forms that a film wouldn't. They were all three neutral ones whose filled level lay within 0.3 eV of the conduction edge, three of 13 from there to 0.7, and seven of nine at +1 within 0.6, but none of 13 deeper forms. With electrons kept at the defect, 39 levels moved by 0.05 eV (root mean square; 4% of that gap), and 81 formation energies by 0.06, but 20 others, in which more than five atoms move over 0.5 Å, by 0.18 (15%). At the same structures, 16 r²SCAN levels differed in VASP by 0.04 eV, and 40 formation energies by 0.07 (root mean squares; 3 and 5% of the gap). From each method's conduction edge, 29 levels lay on average 0.57 eV higher in r²SCAN than in the RPA with G₀W₀'s edge, and 0.40 higher in HSE06 (19 and 14% of G₀W₀'s gap). DD-PBE0's and HISS's differed from the RPA's by 2 and 5% of it (root mean squares), though their gaps are 17% wider. Where the ionised vacancy barely stays at its site, how far it settles depends on the search. ", "lab_check": "We found no measured thermodynamic level or formation energy of this defect in an amorphous film, so those and their trends with composition are unchecked. In crystalline ZnO, each method makes the vacancy deep, with no stable +1 charge, as is observed. Its filled level's depth there was 32% (1.0 eV) less than its absorption peak's energy in HSE06, which misses our bar of 0.8 eV, and 9 to 11% less in DD-PBE0 and HISS. With no bar set, 53 neutral vacancies' filled levels in amorphous InGaZnO₄ were compared with the mean optical depths of states in two sorts of transistor, which were put down to vacancies only by comparison with DFT. On average HSE06's were 17 and 31% too shallow, DD-PBE0's 36 and 13% too deep, and HISS's within 15%. HSE06's gap of amorphous InGaZnO₄ is 21% under measured ones, and DD-PBE0's and HISS's are 8 to 9% over.", "cell": {"atoms": "In32 Ga16 Zn24 O96", "side_Å": 12.83, "film's_density_g/cm³": 6.04}, "site": "cell 1, site 120 (InGaZn), an O that was chosen at random, apart from its cell's others", "that_O_in_the_perfect_film": {"its_metals_(and_how_many_O_each_has)": "Ga at 1.80 Å (4 O), Zn at 1.89 Å (4 O), In at 2.14 Å (5 O)", "Bader_charge_e": -1.31, "electron's_potential_energy_over_the_mean_at_O_eV": -0.11, "atoms_within_3.5_Å_xyz": "O 0.00 0.00 0.00; Ga -0.43 -1.73 -0.26; Zn -0.70 0.85 1.54; In -0.14 1.35 -1.65; O 1.44 2.29 -0.72; O 0.85 -2.51 -1.27; O 0.05 -0.23 2.96; O -0.67 -0.20 -2.90; O -0.43 -2.59 1.46; O -1.94 2.20 -0.95; In 2.88 1.13 0.23; O 2.79 -0.09 -1.50; O -2.78 0.34 1.50; O -2.02 -2.45 -0.85; Ga -3.20 1.13 -0.17; In 2.76 -2.02 -0.63; O -1.23 2.63 1.95"}, "cell's_gap_eV": {"r²SCAN": 1.17, "HSE06": 2.24, "DD-PBE0": 3.1, "HISS": 3.19, "HSE06, relaxed": 2.29}, "calculated_static_permittivity_in_the_correction": 13.1, "charges": [{"charge": "+2", "starting_structures": "28, of which 6 went to another place or bonding", "has_settled_at_another_O_site": {"its_metals_(and_how_many_O_each_has)": "Zn at 1.93 Å (4 O), Ga at 1.97 Å (5 O), Ga at 2.08 Å (5 O), In at 2.22 Å (6 O)", "Bader_charge_e": -1.31, "electron's_potential_energy_over_the_mean_at_O_eV": -0.1}, "from_the_chosen_site_Å": 2.96, "film's_change": {"furthest_move": "O by 2.17 Å", "move_over_0.5_Å": "3 O, 4 Zn and 2 In", "bonds_broken": "4 In–O, 2 Ga–O and 3 Zn–O", "bonds_made": "6 In–O, 1 Ga–O and 5 Zn–O"}, "atoms_within_3.5_Å_xyz": "O 0.42 0.15 -2.11; O -0.82 -0.79 1.88; In 2.20 0.01 0.00; Ga -0.35 1.01 1.94; Ga -0.99 -2.10 0.61; O 1.45 1.12 1.64; O 1.58 -1.87 0.74; O -0.51 -2.38 -1.25; O -1.60 2.14 1.38; Zn -0.40 1.88 -2.45; Ga -0.45 -1.30 -2.85; Zn -2.62 1.85 -0.26; O -2.92 0.40 -1.54; O -1.24 2.97 -1.14; O 2.71 2.06 -0.77", "formation_energy_eV": {"r²SCAN": 2.76, "HSE06": 3.14, "DD-PBE0": 3.92, "HISS": 4.37}, "of_which_the_images'_correction_in_r²SCAN_eV": 0.33, "a_lower_form_one_hop_away": {"hop": "the vacancy moves", "barrier_in_r²SCAN_eV": 1.82, "formation_energy_eV": {"r²SCAN": 2.08, "HSE06": 2.33, "DD-PBE0": 3.1, "HISS": 3.47, "HSE06, relaxed": 2.38}, "notes": ["This site's list of hops leaves it out, as its search keeps only one for each place and each highest saddle.", "As an exception, this one was undone too, in r²SCAN at the lower cutoff, which showed no gain of the film's own of over 0.05 eV."]}, "formation_energy_at_the_chosen_site,_before_it_settles_eV": {"r²SCAN": 3.08, "HSE06": 3.57, "DD-PBE0": 4.36, "HISS": 4.93}}, {"charge": "+1", "starting_structures": "3, of which 2 gave electrons to the conduction band", "trapped_electrons": {"of_the_highest_filled_level": "Ga with 3 O has 30% (and gains 0.54 e), Zn with 3 O has 6% (and gains 0.07 e), In with 5 O has 5% (and gains 0.11 e)", "closest_of_those_metals": "Zn–In at 3.14 Å, against 3.28 in the perfect film"}, "film's_change": {"furthest_move": "O by 0.83 Å", "move_over_0.5_Å": "2 O and 1 Zn", "bonds_broken": "1 Zn–O", "bonds_made": "2 Zn–O"}, "trapped_electrons'_Kohn–Sham_level_eV": {"r²SCAN": -0.92, "HSE06": -1.54, "DD-PBE0": -2.34, "HISS": -2.22, "HSE06, relaxed": -1.48}, "formation_energy_eV": {"r²SCAN": 4.19, "HSE06": 4.46, "DD-PBE0": 4.9, "HISS": 5.54, "HSE06, relaxed": 4.43}, "of_which_the_images'_correction_in_r²SCAN_eV": 0.12}, {"charge": "0", "starting_structures": "28", "trapped_electrons": {"of_the_highest_filled_level": "Ga with 3 O has 19% (and gains 0.73 e), Zn with 3 O has 14% (and gains 0.36 e)", "closest_of_those_metals": "Ga–Zn at 2.54 Å, against 3.15 in the perfect film"}, "film's_change": {"furthest_move": "Zn by 0.39 Å", "bonds_made": "1 Zn–O"}, "atoms_within_3.5_Å_xyz": "Ga -0.57 -1.41 -0.15; Zn -0.72 0.67 1.30; In -0.19 1.32 -1.58; O 1.24 2.24 -0.43; O 0.70 -2.24 -1.18; O 0.04 -0.19 2.89; O -0.68 -0.17 -2.89; O -0.43 -2.55 1.49; O 2.64 0.01 -1.51; O -2.00 2.20 -0.96; In 2.92 1.18 0.24; O -2.83 0.31 1.49; O -2.05 -2.42 -0.81; O -1.18 2.49 1.85; In 2.69 -1.97 -0.71; Ga -3.25 1.12 -0.18", "trapped_electrons'_Kohn–Sham_level_eV": {"r²SCAN": -0.96, "HSE06": -1.65, "DD-PBE0": -2.44, "HISS": -2.28, "HSE06, relaxed": -1.65}, "formation_energy_eV": {"r²SCAN": 3.57, "HSE06": 3.45, "DD-PBE0": 3.51, "HISS": 4.0, "HSE06, relaxed": 3.44}}], "level_(+2/0)_from_the_conduction_edge_eV": {"r²SCAN": 0.4, "HSE06": 0.16, "DD-PBE0": -0.21, "HISS": -0.18}, "that_level_with_the_lower_forms_one_hop_away_eV": {"r²SCAN": 0.75, "HSE06": 0.56, "DD-PBE0": 0.2, "HISS": 0.27, "HSE06, relaxed": 0.53}, "stable_charge_at_the_conduction_edge,_before_any_hop": {"r²SCAN": "+2", "HSE06": "+2", "DD-PBE0": "0", "HISS": "0"}, "those_methods_agree_on_it": false, "levels_with_every_charge_at_the_chosen_site_eV": {"(+2/0)": {"r²SCAN": 0.25, "HSE06": -0.06, "DD-PBE0": -0.42, "HISS": -0.46}, "(+2/+1)": {"r²SCAN": 1.12, "HSE06": 0.89, "DD-PBE0": 0.54, "HISS": 0.61}, "(+1/0)": {"r²SCAN": -0.62, "HSE06": -1.01, "DD-PBE0": -1.39, "HISS": -1.54, "HSE06, relaxed": -0.99}}, "correlation_energy_U_there,_the_second_electron's_level_less_the_first's_eV": {"r²SCAN": -1.74, "HSE06": -1.9, "DD-PBE0": -1.94, "HISS": -2.15}, "notes": ["At charge +2, relaxing in HSE06 led to another structure, with a move of 0.7 Å, so that has no value.", "In DD-PBE0 and HISS, the other charge is the stable one after that hop."], "note_on_the_runs": "A run of rough relaxations has up to four, with the time of all and the steps of the longest.", "run_times": ["rough r²SCAN relaxations of a search, in our DFT code, 41 runs (167 to 168 atoms): 52 to 703 s each on 8 vCPUs (AMD EPYC).", "relaxations with a learned potential, and not DFT, 2 runs (167 atoms): 5 to 9 s each on one shared H100.", "r²SCAN relaxation and single point, in our DFT code, 6 runs (167 to 168 atoms): 171 to 341 s each on 8 vCPUs (AMD EPYC).", "single points in HSE06, DD-PBE0, HISS, with the search for lower states, in our DFT code, 5 runs (167 to 168 atoms): 38 to 98 s each on one H200.", "HSE06 relaxation and single point, in our DFT code, 5 runs (167 to 168 atoms): 22 to 41 s each on one H200.", "the molecule O₂ in each method, in our DFT code (2 atoms): 291 s on 8 vCPUs (AMD EPYC).", "r²SCAN force constants by finite differences, in our DFT code (168 atoms): 205 s on 8 vCPUs (AMD EPYC).", "r²SCAN saddle search and single point, in our DFT code (167 atoms): 224 s on 8 vCPUs (AMD EPYC).", "single points in HSE06, DD-PBE0, HISS, with the search for lower states, in our DFT code (167 atoms): 75 s on one H100.", "HSE06 relaxation and single point, in our DFT code (167 atoms): 25 s on one H100.", "rough r²SCAN relaxations of a search, in our DFT code, 14 runs (168 atoms): 153 to 697 s each on 4 vCPUs (AMD EPYC, Intel Xeon).", "r²SCAN relaxation and single point, in our DFT code (168 atoms): 16 s on one H200.", "single points in r²SCAN, HSE06, DD-PBE0, HISS, with the search for lower states, in our DFT code (168 atoms): 123 s on one H200.", "single points in HSE06, with the search for lower states, in our DFT code (168 atoms): 40 s on one H200."]}